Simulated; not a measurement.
{"formula": "Mn2Pt3Zn", "space_group": "P4/mmm", "property": "electric field gradients and quadrupole couplings", "method": {"name": "r²SCAN", "program": "dft", "known_error": "These runs use the DFT code's usual PAW data, as the ground state did."}, "notes": ["The gradients are for atoms at rest. Vzz is the tensor's principal value of largest size. A coupling is the size of eQVzz/h, for the isotope's tabulated quadrupole moment Q (Stone, IAEA, INDC(NDS)-0833, 2021). A site's number counts its element's sites in the structure's order.", "Spin–orbit coupling is left out, which can move the gradients at and beside Pt. In our tests it moved some heavy elements' by next to nothing, and Bi's in Bi₂Se₃ by over half.", "The gradients are those of the magnetic state, whose order, uneven filling of the orbitals or slight distortion can give a site a gradient or an asymmetry that the structure's symmetry forbids. Where it makes a site's atoms differ, the largest is given. An NQR line leaves out the hyperfine field of that order, which would split it.", "The remaining notes are on the crystal's structure and ground state.", "r²SCAN can give a metal moments that are too large, or that the real one lacks, and can choose the wrong order.", "r²SCAN's large moments on Mn made several metals' volumes over 5% too large in our tests."], "caution": "Some of these results are doubtful; see the notes after them.", "structure": {"cell": {"a": 2.846, "c": 10.749}, "sites": [["Mn", "2g", 0, 0, 0.1702], ["Pt", "1c", 0.5, 0.5, 0], ["Pt", "2h", 0.5, 0.5, 0.3379], ["Zn", "1b", 0, 0, 0.5]], "relaxed_in": "r²SCAN", "starting_structure": "a calculated one from the Alexandria database"}, "values": {"sites": {"Mn": {"Vzz_1e21_V_per_m2": -1.97, "asymmetry": 0.0, "isotope": "55Mn", "quadrupole_coupling_size_MHz": 15.7, "highest_NQR_line_MHz": 4.71}, "Pt1": {"Vzz_1e21_V_per_m2": 13.9, "asymmetry": 0.0, "Vzz_axis": "along c"}, "Pt2": {"Vzz_1e21_V_per_m2": 17.5, "asymmetry": 0.0, "Vzz_axis": "along c"}, "Zn": {"Vzz_1e21_V_per_m2": -2.24, "asymmetry": 0.0, "isotope": "67Zn", "quadrupole_coupling_size_MHz": 6.61, "highest_NQR_line_MHz": 1.98}}}, "ground_state": {"method": "r²SCAN", "program": "dft", "energy_above_hull_meV_per_atom": 0, "magnetic_order": "antiferromagnetic"}, "notes_on_the_results": {"notes": ["By Löwdin's projections in the DFT code, Pt1's d orbitals hold 9.15 electrons, and dxy + dx²−y² − (dxz + dyz)/2 − dz² is −0.05, with z along the axis of Vzz; Pt2's d orbitals hold 9.23 electrons, and dxy + dx²−y² − (dxz + dyz)/2 − dz² is −0.05, with z along the axis of Vzz. These counts move charge from anions to cations, so they compare only between sites with like neighbours, and to about 0.03 electron. A positive imbalance makes Vzz more positive, but uneven p orbitals, which aren't counted, often outweigh it.", "The gradient at Pt1 and Pt2 is what is left of large parts that cancel.", "At Mn and Zn, a coarser mesh of k-points may change the gradient by up to a quarter, or by 0.04 × 10²¹ V/m² where it is small.", "We haven't compared a gradient at Pt1 and Pt2 with measurement, so the known error doesn't cover it."]}, "run_times": {"this_property": ["r²SCAN single point with electric field gradients (12 atoms, 1,024 k-points, spin-polarised): 90 s on 4 vCPUs (Intel Xeon).", "r²SCAN single point with electric field gradients on a coarser k-mesh as a check (12 atoms, 486 k-points, spin-polarised): 93 s on 4 vCPUs (Intel Xeon).", "r²SCAN single point (12 atoms, 486 k-points, spin-polarised): 16 s on 16 vCPUs (AMD EPYC).", "Together these used 16 vCPU-minutes."]}}